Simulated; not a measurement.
{"formula": "Ba2MnMoO6", "space_group": "Fm-3m", "property": "quasiparticle band gap", "method": {"name": "G₀W₀ from r²SCAN, without phonons or spin–orbit coupling, but for the values that name the coupling", "program": "VASP 6.6.1", "known_error": "In our tests on 16 magnetic insulators of 3d metals, G₀W₀ from r²SCAN missed the measured gap, mostly an optical one, by 0.35 eV on average and by 1.1 at worst, and was usually too narrow."}, "notes": ["The d orbitals of Mn are filled as in the ground state, but neither r²SCAN nor G₀W₀ has a U.", "Whether the gap is direct is judged in the zone of the magnetic cell, which is twice as large as the crystal's primitive cell and folds its bands.", "VASP gives the quasiparticle levels, in the ground state's magnetic order, and our own scripts extrapolate them in k-points and basis and interpolate them between k-points.", "The remaining notes are on the crystal's structure and ground state.", "r²SCAN+U can choose the wrong magnetic order, or give one to a crystal that really has none."], "caution": "Some of these results are doubtful; see the notes after them.", "structure": {"cell": {"a": 8.202}, "sites": [["Ba", "8c", 0.25, 0.25, 0.25], ["Mn", "4a", 0, 0, 0], ["Mo", "4b", 0.5, 0.5, 0.5], ["O", "24e", 0.2653, 0, 0]], "relaxed_in": "r²SCAN+U (U = 1.7 eV on Mn and 2.7 eV on Mo)", "starting_structure": "a measured one from the Crystallography Open Database"}, "values": {"band_gap_eV": 2.04, "gap_type": "direct, or nearly so", "least_direct_gap_eV": 2.04, "numerical_error_eV": 0.17, "band_gap_with_spin_orbit_eV": 2.03, "band_gap_in_r²SCAN_eV": 0.97, "quasiparticle_weight_at_valence_top": 0.66, "quasiparticle_weight_at_conduction_bottom": 0.75}, "ground_state": {"method": "r²SCAN+U", "program": "our DFT code", "energy_above_hull_meV_per_atom": 0, "band_gap_eV": 1.53, "magnetic_order": "antiferromagnetic"}, "notes_on_the_results": {"notes": ["Other k-points, in another valley or along a flat band, lie so near an edge in energy that whether the gap is direct is too close to tell.", "By their charge within the atoms' spheres, the states at the top are 66% Mn d and 24% O p, and those at the bottom 54% Mo d and 11% O p. In these runs r²SCAN's own gap is 0.97 eV. The electrons' permittivity ε∞, in the RPA on r²SCAN's orbitals, is 5.3 on the finest mesh. The quasiparticles' weights Z are 0.66 at the top and 0.75 at the bottom.", "Convergence: meshes of 4 and 8 k-points, with the screening and the empty bands cut off at 100 eV, put the two edge states 2.24 eV apart. Extrapolating the mesh changes that by +0.01 eV, and extrapolating the basis by −0.21 eV. These steps are numerical, and only their sum is G₀W₀'s gap. The basis's effect was found on a coarse mesh, in the chemical cell with parallel spins, with cutoffs of up to 390 eV, and carried to these states by a fit on their orbitals. The gap's numerical error is about ±0.17 eV, mostly from the basis.", "With spin–orbit coupling and the spins along c, the gap is 2.03 eV. The shifts are those of like states in self-consistent r²SCAN+U, at the edges' k-points and others near them in energy. That run has a U of 4 eV, starts from the collinear filling of the d orbitals, and tries no other."]}, "run_times": {"this_property": ["VASP, G₀W₀@r²SCAN quasiparticle energies with ground states in r²SCAN+U and r²SCAN, 3 runs (100 eV screening cutoff, spin-polarised): from 2.8 min (10 atoms, 4 k-points, 352 bands) to 19 min (20 atoms, 2×2×2 k-mesh, 704 bands) on 16 vCPUs, summing to 29 min.", "VASP, G₀W₀@r²SCAN quasiparticle energies with ground states in r²SCAN+U and r²SCAN, 2 runs (10 atoms, 4 k-points, spin-polarised): 9.0 min (1,344 bands, 260 eV screening cutoff) and 39 min (2,464 bands, 390 eV screening cutoff) on 32 vCPUs (AMD EPYC).", "VASP, r²SCAN+U band energies with and without spin–orbit coupling, including ground states in r²SCAN+U and r²SCAN (20 atoms, 4 k-points, spin-polarised): 15 min on 16 vCPUs (Intel Xeon).", "Together these used 37 vCPU-hours."]}}